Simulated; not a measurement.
{"formula": "BaMn2Sb2", "space_group": "I4/mmm", "property": "sound speeds, the Debye temperature, and rough estimates of the thermal conductivity", "method": {"name": "Christoffel's equation for sound, starting from the crystal as relaxed in optB88-vdW", "program": "VASP 6.6.1", "run_in": "optB88-vdW", "by_quantity": ["Debye temperature, longitudinal speed of sound, transverse speed of sound: optB88-vdW, from the elastic constants"], "in_general": "The elastic constants, from strained cells in the ground state's own method, give the speeds and the Debye temperature. Cahill's model gives the conductivity of a glass, and Slack's formula a rough one for the crystal, with no scattering calculated and the anharmonicity guessed from Poisson's ratio. In our test on 51 measured crystals, with r²SCAN's elastic constants, Slack's was typically off by a factor of 2.6, either way. The ground state's own program gives the stresses. Our own scripts fit the elastic constants to them, and apply the published formulas."}, "values": {"longitudinal_sound_speed_of_a_polycrystal_in_km/s": 3.35, "shear_sound_speed_of_a_polycrystal_in_km/s": 1.81, "Debye_mean_of_the_sound_speeds_in_km/s": 2.01, "highest_sound_speed_in_any_direction_in_km/s": 3.59, "lowest_sound_speed_in_any_direction_in_km/s": 1.55, "acoustic_impedance_of_a_polycrystal_in_MRayl": 20.3, "Debye_temperature_from_the_elastic_constants_in_K": 200, "least_lattice_thermal_conductivity_at_300_K_by_Cahill's_model_in_W/(m_K)": 0.42, "lattice_thermal_conductivity_at_300_K_by_Slack's_formula_in_W/(m_K)": 2.8}, "structure": {"cell": {"a": 4.355, "c": 14.136}, "sites": [["Ba", "2a", 0, 0, 0], ["Mn", "4d", 0, 0.5, 0.25], ["Sb", "4e", 0, 0, 0.3631]], "relaxed_in": "optB88-vdW", "starting_structure": "a calculated one from the Materials Project"}, "notes_on_the_results": {"notes": ["Sound, from the elastic constants by VASP's optB88-vdW: in a polycrystal 3.35 km/s lengthwise and 1.81 in shear, from a bulk modulus of 41.4 GPa, a shear modulus of 20.0 GPa and a density of 6.08 g/cm³. Its acoustic impedance is 20.3 MRayl.", "The three waves' speeds in km/s are 3.59, 1.88 and 1.81 along a; 2.97, 1.81 and 1.81 along c. Over all directions they range from 1.55 to 3.59.", "Debye temperature: 200 K, from a mean speed of 2.01 km/s, which is over the single crystal's directions and weights the slowest waves most.", "Cahill's model gives 0.42 W/(m K) at 300 K for the conductivity that its lattice would have as a glass, which is roughly the least that it could have.", "Slack's formula gives 2.8 W/(m K) at 300 K, for 5 atoms in the primitive cell and a Grüneisen parameter of 1.72, which is only guessed from Poisson's ratio, 0.29. No scattering of phonons was calculated."]}, "run_times": {"this_calculation": ["The learned potential PET-OMat, finite-difference Hessian to precondition DFT's relaxation, 5 runs (5 atoms): 9 to 12 s each on 4 vCPUs (AMD EPYC), summing to 51 s.", "VASP, optB88-vdW relaxation in a fixed cell for the elastic constants, 5 runs (5 atoms, 16×16×16 k-mesh, spin-polarised): from 17 min (3 steps) to 3.7 h (5 steps) on 16 vCPUs, summing to 9.2 h.", "Together these used 147 vCPU-hours."]}}